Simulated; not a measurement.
{"material": "Pnma GeSe(001) on P-3m1 Ge₂Sb₂Te₅(0001)", "family": "junctions of semiconductors and insulators", "design": {"substrate": "Ge2Sb2Te5", "film": "GeSe", "fit": 1}, "method": "One abrupt interface between two stoichiometric slabs in vacuum, at 0 K, with the film strained to the substrate. Indices are on the axes of each space group's standard setting. Each crystal was relaxed beforehand in r²SCAN+rVV10 in VASP. The learned potential PET-MAD ranked its faces and endings, and with D3 chose the arrangement, and but for magnetic metals and some other magnets set the film's thinning and inner displacements and each slab's far face, which DFT holds as they are. r²SCAN+rVV10 in our DFT code (PAW, 480 eV, dipole correction) relaxed up to 6 Å on each side of the interface, and the same atoms of each slab alone, for up to three pairs of endings. The values are those of the pair with the highest work of separation less the cost of its two cuts, which is the potential's less what the bare slabs gain in DFT. Band edges are those of the unstrained bulk crystals in HSE06, plus any spin–orbit shift from r²SCAN in VASP, lined up by the atoms' potentials in each slab's middle, and followed to the interface along any field there.", "check_against_measurements": {"summary": "The valence offsets were compared with published measurements on 103 pairs, whatever face was measured, and the conduction offsets on 40, many of them derived from measured gaps. They were 0.91 and 0.93 eV off (root mean square). Half of the valence offsets were within 0.38 eV, but 19 missed by over 1 eV, and the worst by 3.9 eV. Sorted afterwards, those with a face that is said to be made neutral by a partly filled plane, or with a warning of a field, did no better than predicting no change, and those with a gap of over 6 eV were about 1.2 eV off. The work and the dipole are unchecked. About a fifth of the library was added after this comparison: most of its magnets, ordered alloys and semimetals, every crystal of over 24 atoms, and those with Pr, Nd or a noble gas.", "properties": {"valence offset": {"bar": "missed, with a mean error in a change of 0.92 eV, against a bar of 0.35 and 1.76 for predicting no change", "least_change_taken_as_resolved": "0.95 eV"}, "conduction offset": {"bar": "missed, with a mean error in a change of 0.70 eV, against a bar of 0.35 and 1.42 for predicting no change", "least_change_taken_as_resolved": "0.95 eV"}}}, "warnings": ["Spin–orbit coupling may close or invert Ge₂Sb₂Te₅'s gap, which these edges don't allow for, so they may be out by a few tenths of an eV.", "Ge₂Sb₂Te₅ is a small ordered cell, which stands for a crystal whose mixed atoms are usually disordered. Its gap and band edges may differ from a random one's by a few tenths of an eV.", "Nothing tests how far the two crystals would react in time, or whether this interface could be grown. Other faces, endings or oxygen contents can give very different values."], "caution": "Some of these results are doubtful; see the notes after them.", "substrate": {"formula": "Ge2Sb2Te5", "space_group": "P-3m1", "lattice_lengths_A": [4.243, 4.243, 17.33], "face": "(0001)", "cells_in_the_ending": 1, "outer_planes_before_relaxing": "Te, Sb at 1.7 Å", "on_the_relaxed_bare_face": "each element's outermost atom lies at a depth of 0.0 Å for Te, 1.7 Å for Sb and 5.4 Å for Ge", "hse06_gap_eV": 0.33, "r2scan_rvv10_gap_without_spin_orbit_coupling_eV": 0.37, "spin_orbit_coupling_included": true, "bare_ionisation_energy_eV": 4.66, "bare_electron_affinity_eV": 4.33}, "film": {"formula": "GeSe", "space_group": "Pnma", "lattice_lengths_A": [10.904, 3.785, 4.571], "face": "(001)", "cells_in_the_ending": 1, "outer_planes_before_relaxing": "Ge, Se₂ at 1.8 Å, Ge at 2.3 Å", "on_the_relaxed_bare_face": "each element's outermost atom lies at a depth of 0.0 Å for Ge and 1.3 Å for Se", "note": "The lattice lengths are the unstrained crystal's, and the bare levels the strained film's.", "hse06_gap_eV": 1.33, "r2scan_rvv10_gap_without_spin_orbit_coupling_eV": 1.04, "spin_orbit_coupling_included": true, "bare_ionisation_energy_eV": 4.87, "bare_electron_affinity_eV": 3.54}, "fit": "2 cells of GeSe(001) on 5 of Ge₂Sb₂Te₅(0001), with [010] along [1-100], in 78.0 Å² and 170 atoms; the film is strained by −2.7% and −2.9% in the plane and +3.5% along its normal", "values": {"valence_offset_eV": -0.1, "conduction_offset_eV": 0.9, "work_of_separation_J_per_m2": 0.26, "shortest_distance_across_A": 3.23, "interface_dipole_eV": 0.11, "alignment": "between types I and II, as the two valence edges are nearly level"}, "standard_errors": {}, "definitions": {"valence_offset_eV": "The film's valence edge less the substrate's.", "conduction_offset_eV": "The film's conduction edge less the substrate's.", "work_of_separation_J_per_m2": "The energy to part the interface into two relaxed slabs, with the film still strained.", "shortest_distance_across_A": "The shortest distance between an atom of the substrate and one of the film.", "interface_dipole_eV": "How far joining raises the film's levels against the substrate's, from where a common vacuum level puts them."}, "search": ["the learned potential PET-MAD, with D3's dispersion, relaxed 32 placings, and has a work of separation of 0.25 J/m² for this one", "Ge₂Sb₂Te₅ ends, before relaxing and in one cell of its face, in Te, Sb at 1.7 Å", "GeSe ends, before relaxing and in one cell of its face, in Ge, Se₂ at 1.8 Å, Ge at 2.3 Å"], "other_endings": [], "bonding": "shortest distance across 3.23 Å (Ge–Te, the film's atom first); contacts within 1.17 times their covalent radii and 0.7 Å of both atoms' shortest: none", "structure": {"cell_A": [[0.0, 7.35, 0.0], [-10.608, -3.675, 0.0], [0.0, 0.0, 71.68]], "symbols": "Te Sb Te Ge Te Ge Te Sb Te Te Sb Te Ge Te Ge Te Sb Te Te Sb Te Ge Te Ge Te Sb Te Te Sb Te Ge Te Ge Te Sb Te Te Sb Te Ge Te Ge Te Sb Te Te Sb Te Ge Te Ge Te Sb Te Te Sb Te Ge Te Ge Te Sb Te Te Sb Te Ge Te Ge Te Sb Te Te Sb Te Ge Te Ge Te Sb Te Te Sb Te Ge Te Ge Te Sb Te Ge Se Se Ge Ge Se Se Ge Ge Se Se Ge Ge Se Se Ge Ge Se Se Ge Ge Se Se Ge Ge Se Se Ge Ge Se Se Ge Ge Se Se Ge Ge Se Se Ge Ge Se Se Ge Ge Se Se Ge Ge Se Se Ge Ge Se Se Ge Ge Se Se Ge Ge Se Se Ge Ge Se Se Ge Ge Se Se Ge Ge Se Se Ge Ge Se Se Ge", "substrate_atoms": 90, "positions_from_the_learned_potential_A": [[-6.36, 1.23, 6.87], [-8.48, 0.0, 8.57], [-8.48, 2.45, 10.59], [-6.36, 1.22, 12.25], [-8.49, -0.0, 13.97], [-8.49, 2.45, 15.69], [-6.36, 1.22, 17.35], [-8.49, -0.0, 19.38], [-8.49, 2.45, 21.08], [-6.36, 1.22, 24.19], [-8.49, -0.0, 25.89], [-8.49, 2.45, 27.92], [-6.36, 1.22, 29.58], [-8.49, -0.0, 31.3], [-8.49, 2.45, 33.02], [-6.37, 1.21, 34.66], [-8.54, 0.03, 36.67], [-8.48, 2.45, 38.42], [-2.12, 1.23, 6.87], [-4.24, 0.0, 8.57], [-4.24, 2.45, 10.59], [-2.12, 1.22, 12.25], [-4.24, -0.0, 13.97], [-4.24, 2.45, 15.69], [-2.12, 1.22, 17.35], [-4.24, -0.0, 19.38], [-4.24, 2.45, 21.08], [-2.12, 1.22, 24.19], [-4.24, -0.0, 25.89], [-4.24, 2.45, 27.92], [-2.12, 1.22, 29.58], [-4.24, -0.0, 31.3], [-4.24, 2.45, 33.02], [-2.12, 1.23, 34.69], [-4.22, -0.0, 36.67], [-4.2, 2.45, 38.36], [-4.24, 4.9, 6.87], [-6.36, 3.68, 8.57], [-6.36, -1.22, 10.59], [-4.24, 4.9, 12.25], [-6.36, 3.67, 13.97], [-6.36, -1.22, 15.69], [-4.24, 4.9, 17.35], [-6.36, 3.67, 19.38], [-6.36, -1.22, 21.08], [-4.24, 4.9, 24.19], [-6.36, 3.67, 25.89], [-6.36, -1.22, 27.92], [-4.24, 4.9, 29.58], [-6.36, 3.67, 31.3], [-6.36, -1.22, 33.02], [-4.24, 4.9, 34.67], [-6.39, 3.64, 36.66], [-6.43, -1.24, 38.3], [-8.48, -2.45, 6.87], [-10.6, -3.67, 8.57], [-10.61, -1.22, 10.59], [-8.49, -2.45, 12.25], [0.0, 0.0, 13.97], [0.0, 2.45, 15.69], [-8.49, -2.45, 17.35], [0.0, 0.0, 19.38], [0.0, 2.45, 21.08], [-8.49, -2.45, 24.19], [0.0, 0.0, 25.89], [0.0, 2.45, 27.92], [-8.49, -2.45, 29.58], [0.0, 0.0, 31.3], [0.0, 2.45, 33.02], [-8.49, -2.46, 34.69], [-0.01, 0.02, 36.74], [-0.0, 2.47, 38.44], [-10.6, 1.23, 6.87], [-2.12, 3.68, 8.57], [-2.12, 6.13, 10.59], [0.0, 4.9, 12.25], [-2.12, 3.67, 13.97], [-2.12, 6.12, 15.69], [0.0, 4.9, 17.35], [-2.12, 3.67, 19.38], [-2.12, 6.12, 21.08], [0.0, 4.9, 24.19], [-2.12, 3.67, 25.89], [-2.12, 6.12, 27.92], [0.0, 4.9, 29.58], [-2.12, 3.67, 31.3], [-2.12, 6.12, 33.02], [-0.0, 4.92, 34.67], [-2.1, 3.69, 36.71], [-2.14, 6.13, 38.44], [-0.53, 0.62, 64.81], [-10.12, -1.22, 63.44], [-2.74, 4.3, 63.48], [-7.57, -1.22, 62.87], [-2.28, 6.14, 61.8], [-7.92, 4.29, 61.19], [-4.75, -1.22, 61.08], [-10.42, -3.06, 60.51], [-5.06, 4.29, 59.36], [-10.08, -1.22, 58.8], [-2.6, 4.3, 58.64], [-7.61, -1.22, 58.15], [-2.31, 6.13, 56.92], [-7.9, 4.29, 56.43], [-4.78, -1.23, 56.28], [-10.37, -3.07, 55.79], [-5.07, 4.28, 54.55], [-10.08, -1.22, 54.07], [-2.6, 4.3, 53.91], [-7.61, -1.22, 53.42], [-2.31, 6.13, 52.19], [-7.9, 4.29, 51.7], [-4.78, -1.23, 51.55], [-10.37, -3.07, 51.06], [-5.07, 4.28, 49.82], [-10.08, -1.22, 49.33], [-2.6, 4.3, 49.18], [-7.61, -1.22, 48.69], [-2.31, 6.13, 47.46], [-7.9, 4.29, 46.97], [-4.77, -1.21, 46.82], [-10.37, -3.05, 46.25], [-5.09, 4.31, 45.08], [-10.06, -1.22, 44.54], [-2.59, 4.31, 44.41], [-7.58, -1.21, 43.83], [-2.22, 6.14, 42.71], [-8.08, 4.31, 42.14], [-4.79, -1.2, 42.14], [-5.82, 4.24, 40.89], [-0.53, 4.29, 64.81], [-10.12, 2.46, 63.44], [-2.74, 0.63, 63.48], [-7.57, 2.45, 62.87], [-2.28, 2.46, 61.8], [-7.92, 0.61, 61.19], [-4.75, 2.46, 61.08], [-10.42, 0.61, 60.51], [-5.06, 0.62, 59.36], [-10.08, 2.45, 58.8], [-2.6, 0.62, 58.64], [-7.61, 2.46, 58.15], [-2.31, 2.46, 56.92], [-7.9, 0.62, 56.43], [-4.78, 2.45, 56.28], [-10.37, 0.61, 55.79], [-5.07, 0.6, 54.55], [-10.08, 2.45, 54.07], [-2.6, 0.62, 53.91], [-7.61, 2.46, 53.42], [-2.31, 2.46, 52.19], [-7.9, 0.62, 51.7], [-4.78, 2.45, 51.55], [-10.37, 0.61, 51.06], [-5.07, 0.6, 49.82], [-10.08, 2.45, 49.33], [-2.6, 0.62, 49.18], [-7.61, 2.46, 48.69], [-2.31, 2.46, 47.46], [-7.9, 0.62, 46.97], [-4.78, 2.46, 46.79], [-10.37, 0.61, 46.26], [-5.09, 0.61, 45.08], [-10.1, 2.46, 44.54], [-2.59, 0.61, 44.42], [-7.63, 2.46, 43.84], [-2.27, 2.46, 42.72], [-8.09, 0.62, 42.14], [-4.81, 2.46, 42.38], [-5.84, 0.7, 40.88]], "relaxed_positions_A": [[-6.36, 1.23, 6.87], [-8.48, 0.0, 8.57], [-8.48, 2.45, 10.59], [-6.36, 1.22, 12.25], [-8.49, 0.0, 13.97], [-8.49, 2.45, 15.69], [-6.36, 1.22, 17.35], [-8.49, 0.0, 19.38], [-8.49, 2.45, 21.08], [-6.36, 1.22, 24.19], [-8.49, 0.0, 25.89], [-8.49, 2.45, 27.92], [-6.36, 1.22, 29.58], [-8.49, 0.0, 31.3], [-8.49, 2.45, 33.02], [-6.37, 1.21, 34.68], [-8.53, 0.04, 36.69], [-8.48, 2.47, 38.45], [-2.12, 1.23, 6.87], [-4.24, 0.0, 8.57], [-4.24, 2.45, 10.59], [-2.12, 1.22, 12.25], [-4.24, 0.0, 13.97], [-4.24, 2.45, 15.69], [-2.12, 1.22, 17.35], [-4.24, 0.0, 19.38], [-4.24, 2.45, 21.08], [-2.12, 1.22, 24.19], [-4.24, 0.0, 25.89], [-4.24, 2.45, 27.92], [-2.12, 1.22, 29.58], [-4.24, 0.0, 31.3], [-4.24, 2.45, 33.02], [-2.12, 1.23, 34.71], [-4.21, 0.01, 36.69], [-4.21, 2.46, 38.4], [-4.24, 4.9, 6.87], [-6.36, 3.68, 8.57], [-6.36, -1.22, 10.59], [-4.24, 4.9, 12.25], [-6.36, 3.67, 13.97], [-6.36, -1.22, 15.69], [-4.24, 4.9, 17.35], [-6.36, 3.67, 19.38], [-6.36, -1.22, 21.08], [-4.24, 4.9, 24.19], [-6.36, 3.67, 25.89], [-6.36, -1.22, 27.92], [-4.24, 4.9, 29.58], [-6.36, 3.67, 31.3], [-6.36, -1.22, 33.02], [-4.24, 4.9, 34.68], [-6.39, 3.66, 36.68], [-6.42, -1.23, 38.35], [-8.48, -2.45, 6.87], [-10.6, -3.67, 8.57], [-10.61, -1.22, 10.59], [-8.49, -2.45, 12.25], [0.0, 0.0, 13.97], [0.0, 2.45, 15.69], [-8.49, -2.45, 17.35], [0.0, 0.0, 19.38], [0.0, 2.45, 21.08], [-8.49, -2.45, 24.19], [0.0, 0.0, 25.89], [0.0, 2.45, 27.92], [-8.49, -2.45, 29.58], [0.0, 0.0, 31.3], [0.0, 2.45, 33.02], [-8.5, -2.44, 34.7], [-0.0, 0.02, 36.76], [-0.0, 2.48, 38.45], [-10.6, 1.23, 6.87], [-2.12, 3.68, 8.57], [-2.12, 6.13, 10.59], [0.0, 4.9, 12.25], [-2.12, 3.67, 13.97], [-2.12, 6.12, 15.69], [0.0, 4.9, 17.35], [-2.12, 3.67, 19.38], [-2.12, 6.12, 21.08], [0.0, 4.9, 24.19], [-2.12, 3.67, 25.89], [-2.12, 6.12, 27.92], [0.0, 4.9, 29.58], [-2.12, 3.67, 31.3], [-2.12, 6.12, 33.02], [-0.0, 4.93, 34.68], [-2.11, 3.69, 36.72], [-2.14, 6.14, 38.45], [-0.53, 0.62, 64.78], [-10.11, -1.21, 63.4], [-2.74, 4.31, 63.45], [-7.56, -1.22, 62.84], [-2.27, 6.14, 61.77], [-7.92, 4.29, 61.16], [-4.75, -1.21, 61.04], [-10.42, -3.06, 60.48], [-5.05, 4.3, 59.33], [-10.08, -1.22, 58.77], [-2.59, 4.3, 58.61], [-7.61, -1.21, 58.12], [-2.3, 6.14, 56.89], [-7.9, 4.3, 56.4], [-4.77, -1.22, 56.25], [-10.37, -3.06, 55.76], [-5.06, 4.28, 54.52], [-10.08, -1.22, 54.03], [-2.59, 4.3, 53.88], [-7.61, -1.21, 53.39], [-2.3, 6.14, 52.16], [-7.9, 4.3, 51.67], [-4.77, -1.22, 51.51], [-10.37, -3.06, 51.02], [-5.06, 4.28, 49.79], [-10.08, -1.22, 49.3], [-2.59, 4.3, 49.15], [-7.61, -1.21, 48.66], [-2.3, 6.14, 47.43], [-7.9, 4.3, 46.94], [-4.77, -1.21, 46.8], [-10.36, -3.05, 46.24], [-5.11, 4.31, 45.07], [-10.06, -1.21, 44.51], [-2.57, 4.32, 44.43], [-7.58, -1.21, 43.82], [-2.21, 6.14, 42.73], [-8.1, 4.32, 42.12], [-4.81, -1.2, 42.14], [-5.83, 4.22, 40.89], [-0.53, 4.3, 64.78], [-10.11, 2.46, 63.4], [-2.74, 0.63, 63.45], [-7.56, 2.46, 62.84], [-2.27, 2.47, 61.77], [-7.92, 0.62, 61.16], [-4.75, 2.46, 61.04], [-10.42, 0.62, 60.48], [-5.05, 0.62, 59.33], [-10.08, 2.46, 58.77], [-2.59, 0.63, 58.61], [-7.61, 2.46, 58.12], [-2.3, 2.47, 56.89], [-7.9, 0.62, 56.4], [-4.77, 2.45, 56.25], [-10.37, 0.61, 55.76], [-5.06, 0.61, 54.52], [-10.08, 2.46, 54.03], [-2.59, 0.63, 53.88], [-7.61, 2.46, 53.39], [-2.3, 2.47, 52.16], [-7.9, 0.62, 51.67], [-4.77, 2.45, 51.51], [-10.37, 0.61, 51.02], [-5.06, 0.61, 49.79], [-10.08, 2.46, 49.3], [-2.59, 0.63, 49.15], [-7.61, 2.46, 48.66], [-2.3, 2.47, 47.43], [-7.9, 0.62, 46.94], [-4.77, 2.46, 46.76], [-10.37, 0.62, 46.24], [-5.11, 0.61, 45.06], [-10.09, 2.46, 44.51], [-2.57, 0.62, 44.44], [-7.63, 2.46, 43.81], [-2.28, 2.46, 42.73], [-8.11, 0.61, 42.11], [-4.84, 2.46, 42.43], [-5.85, 0.72, 40.88]], "largest_force_eV_per_A": 0.055}, "notes_on_the_results": {"warnings": ["The calculated cell of GeSe differs in shape from its measured one by over 5%, so the fit and the strains may not be the real crystal's."]}, "run_times": ["structure search with the learned potential PET-MAD and D3 (170 atoms): 215 s on 16 vCPUs (AMD EPYC).", "r²SCAN+rVV10 potentials and edges of a bulk crystal in our DFT code, 2 runs (8 to 9 atoms): 7 to 9 s each on 16 vCPUs (AMD EPYC).", "HSE06 band edges of a bulk crystal in our DFT code, 2 runs (8 to 9 atoms): 10 to 17 s each on 16 vCPUs (AMD EPYC).", "r²SCAN+rVV10 relaxation of a slab in our DFT code, 3 runs (80 to 170 atoms): 55 to 463 s each on 16 vCPUs (AMD EPYC).", "r²SCAN+rVV10 single point of a slab in our DFT code, 3 runs (80 to 170 atoms): 92 to 411 s each on 16 vCPUs (Intel Xeon)."]}